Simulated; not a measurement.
{"formula": "Ca2Ta2O7", "space_group": "C2/m", "property": "surface energy and band edges", "of": {"face": "(0 2 1)", "termination": "O, with O at 1.46 Å beneath it as cut"}, "method": {"name": "r²SCAN on a slab, with HSE06 for the band edges that are marked so", "program": "dft", "known_error": "In our tests on ten faces, ionisation energies were on average 0.4 eV off in HSE06 and 0.8 in r²SCAN, and up to 1.1 and 1.7 too low (MgO), and seven faces' affinities 0.3 and 0.4 eV off on average, and up to 0.9 and 1.2; the surface energy is untested."}, "notes": ["The band edges are the crystal's own, and leave out the face's states in the gap.", "The cut isn't flat, but goes round some atoms.", "The cut breaks 12.3 Ca–O (2.27 to 2.42 Å) bonds per nm², for the two new faces together.", "The slab is bare and stoichiometric. A learned potential (PET-OMat) chose its cut and starting positions, from which r²SCAN relaxed it, with its middle held. A reconstruction may have been missed.", "The values leave out spin–orbit coupling.", "The remaining notes are on the crystal's structure and ground state.", "In a wide-gap oxide of Ti, V, Nb, Ta, Mo or W, the gap in r²SCAN is typically 0 to 15% below the measured edge of absorption, by our tests."], "caution": "The crystal's structure or ground state is in some doubt; see the notes after the results.", "values": {"surface_energy_J_per_m2": 0.88, "ionisation_energy_eV": 7.98, "electron_affinity_eV": 2.83, "ionisation_energy_hse06_eV": 8.78, "electron_affinity_hse06_eV": 2.5, "gap_at_face_eV": 4.31, "filled_surface_states_above_valence_top_eV": 0.72, "empty_surface_states_below_conduction_bottom_eV": 0.11, "tensile_surface_stress_averaged_over_directions_N_per_m": 0.2, "outer_atoms_move_out_from_slab_middle_A": {"O": -0.22}}, "structure": {"cell": {"a": 6.709, "b": 9.698, "c": 5.514, "beta": 100.68}, "sites": [["Ca", "4g", 0, 0.3122, 0], ["Ta", "4i", 0.255, 0, 0.3906], ["O", "2c", 0, 0, 0.5], ["O", "4i", 0.4345, 0, 0.707], ["O", "8j", 0.2265, 0.1588, 0.2055]], "relaxed_in": "r²SCAN", "starting_structure": "a calculated one from the Alexandria database", "slab": {"atoms": 55, "thickness_A": 18.1, "surface_cell": {"a": 6.71, "b": 7.64, "gamma": 72.2}}}, "ground_state": {"method": "r²SCAN", "program": "dft", "energy_above_hull_meV_per_atom": 58, "magnetic_order": "none"}, "notes_on_the_results": {"notes": ["The remaining notes are on the crystal's structure and ground state.", "The crystal lies 58 meV per atom above another structure of this formula, one built by analogy with a form of Ca₂Nb₂O₇, in space group P2_1.", "Another structure of this formula, a measured one (COD 1001177) in space group Fd-3m, lies 42 meV per atom below the crystal."]}, "run_times": {"this_property": ["The learned potential PET-OMat, first guess at the structure, which DFT may not use (11 atoms): 11 s on 4 vCPUs (AMD EPYC).", "The learned potential PET-OMat, screening and relaxations of candidate slabs, 3 runs (at most 128 atoms): from 83 s (1 face) to 9.9 min (14 faces) on 16 vCPUs (AMD EPYC), summing to 13 min.", "r²SCAN relaxation in a fixed cell, 6 runs (9 k-points, cell with vacuum): from 11 s (22 atoms, 5 steps) to 31 s (55 atoms, 6 steps) on 16 vCPUs (AMD EPYC), summing to 1.9 min.", "r²SCAN single point, 5 runs (cell with vacuum): from 12 s (22 atoms, 16 k-points) to 18 s (55 atoms, 9 k-points) on 16 vCPUs (AMD EPYC), summing to 79 s.", "r²SCAN single point, 7 runs: from 8 s (11 atoms, 80 k-points) to 29 s (33 atoms, 12 k-points, cell with vacuum) on 4 vCPUs (AMD EPYC), summing to 2.0 min.", "r²SCAN single point with band energies, 3 runs (cell with vacuum): from 38 s (33 atoms, 16 k-points, bands at 38 k-points) to 53 s (55 atoms, 9 k-points, bands at 20 k-points) on 16 vCPUs (AMD EPYC), summing to 2.2 min.", "r²SCAN single point with band energies, 2 runs (11 atoms, bands at 1 k-point): 6 s (30 k-points) and 6 s (48 k-points) on 4 vCPUs (AMD EPYC).", "HSE06 single point with band energies (11 atoms, 30 k-points, bands at 7 k-points): 11 s on 16 vCPUs (AMD EPYC).", "HSE06 single point, 3 runs (cell with vacuum): from 24 s (22 atoms, 9 k-points) to 33 s (33 atoms, 4 k-points) on 16 vCPUs (AMD EPYC), summing to 85 s.", "Together these used 5.4 vCPU-hours.", "These runs were for 3 cuts of its faces together."]}}